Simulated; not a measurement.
{"title": "The binding of W–F pairs in Mo", "host": {"structure": "body-centred cubic", "space_group": "Im-3m (229)", "sites_in_the_supercell": 108, "its_shortest_side_Å": 13.4}, "method": "Plane-wave PAW DFT in VASP 6.6.1, at 0 K and with no zero-point energy, in one periodic supercell of the ideal crystal. The learned potential PET-MAD proposed starts, and r²SCAN relaxed them. PBEsol and RPBE are single points on those structures, scaled to each one's own volume, and might themselves prefer others. All three share r²SCAN's corrections for a denser k-mesh and for elastic images. Relaxations were at a fixed lattice, at 420 eV on a 2×2×2 Γ-centred mesh. The pairs' began shaken, and any symmetry that they nearly ended with was then made exact. The guests' values are from final single points at 500 eV, on a 3×3×3 Γ-centred mesh, with Gaussian smearing of 0.2 eV extrapolated to none. The denser mesh is 5×5×5 Γ-centred, with r²SCAN's density held, so VASP warns of its stress and forces, which aren't used. The potential relaxed 24 placings of the pair, and r²SCAN 6 of those: the nearest few, and the potential's lowest. So a lower form, or a bound one further apart, can have been missed. Sites are compared without the correction for images, with a replaced atom going to the bulk. Alone, W was first relaxed without spin, and then given a starting moment in the final point. No lone moment over 0.15 μB lasted, and the pairs ran without spin. A run with spin began with a few cycles of PBEsol+U, which aren't meant to converge, so that its moments started full. No value has a U.", "definitions": "A binding energy is the total energy of the two lone guests' cells, less that of the pair's cell and the perfect one, so it's positive where they attract. It's corrected for each cell's elastic energy with its periodic images, by point dipoles in an anisotropic continuum, from r²SCAN's stresses and stiffness in all three methods. Each guest is on the site that r²SCAN found lowest for it alone, of those listed as tried, and may shift in a pair. Only the lowest place of each sort is given, and another, such as a second kind of void, can lie within 0.03 eV. The host lacks only the atoms that the guests replace. No further vacancy, antisite or third guest takes part, and nothing precipitates, though any of those may lie far lower. Spins are collinear, with no spin–orbit coupling. A relaxation volume is that by which the free crystal would swell, and a moment is that in the atom's own sphere. A guest's neighbours are the host's atoms up to 0.35 Å beyond its nearest. A lone guest's offset of under 0.1 Å from its site may only be left from a shaken start.", "lab_check": "Pairs of two substitutional guests narrowly missed one of our marks against measurements. For five first-neighbour pairs of In in Cu and Ag, measured by perturbed angular correlation (tabulated by Baumvol et al., Phys. Rev. B 22, 5115), r²SCAN's mean error is 0.032 eV, or 29% of their mean binding, where the mark was 30%. But its mean error in their differences is 78% of the mean difference, where the mark was 70%. The sign is right in those five, and in five of six others of In in Ag (measured by Sternik and Królas). The sixth, In–Mn, attracts in the lab, while r²SCAN finds next to no binding. No other host, and no non-metal guest, was checked.", "known_errors": "The cell's size is probably the largest error. Going from 108 to 256 atoms moved r²SCAN's binding energy of the closest pair by 0.004 eV (2%) for Al–Al in Cu and 0.005 (10%) for Cu–Cu in Al, but by 0.08 (48%) for Ti–O in Al, whose greatest fell by 0.06 (60%). So one of under about 0.1 eV may be the cell's, even where the methods agree. Relaxing at the coarser settings can leave 0.02 eV, which is 20% of a weak binding of 0.1 eV. In five cases, denser meshes moved r²SCAN's by up to 0.024 eV (at most 14% of a case's largest), and the other two methods', with the shared correction, by up to 0.04 (at most 42%). In two, a higher cutoff with harder datasets moved them by up to 0.008 eV (5%). Those tests moved a lone guest's relaxation volume by up to 1.3 Å³ (20%). A harder search with the same potential, from another seed, found no lower pair in 6 of 6 cases. All these tests were in Al or Cu, but for one of the self-consistent mesh in Mo. Halving the smearing moves a binding energy by 0.005 eV on average (5% of a weak one), and by up to 0.025. No second code has repeated these values.", "host's_volume_per_atom_Å³": {"r²SCAN": 15.7, "PBEsol": 15.36, "RPBE": 16.04}, "lone_guests_in_r²SCAN": {"W": {"site": "in place of Mo", "neighbours_Å": "8 Mo at 2.73", "off_its_site_Å": 0.0, "Bader_charge": -0.18, "moment_μB": 0.0, "relaxation_volume_Å³": 0.3, "principal_elastic_dipoles_eV": [0.5, 0.5, 0.5]}, "F": {"site": "off-centre in a vacancy of Mo", "other_sites_tried_eV_above_it": {"between the sites": 0.39}, "neighbours_Å": "1 Mo at 2.18, 4 Mo at 2.34", "off_its_site_Å": 1.05, "Bader_charge": -0.79, "relaxation_volume_Å³": -1.5, "principal_elastic_dipoles_eV": [-3.2, -2.1, -2.1]}}, "pairs": [{"distance_Å": 2.35, "binding_energy_eV": {"r²SCAN": -0.168, "PBEsol": -0.138, "RPBE": -0.146}, "of_which_the_corrections_eV": {"for_images": 0.0, "to_the_densest_mesh": -0.007}, "r²SCAN": {"their_sites'_distance_Å": 2.73, "shared_neighbours": 1, "change_in_relaxation_volume_Å³": -0.1, "host's_largest_move_Å": 0.07, "W": {"neighbours_Å": "1 Mo at 2.66, 1 Mo at 2.69, 2 Mo at 2.74, 2 Mo at 2.75, 1 Mo at 2.84", "off_its_site_Å": 0.07, "Bader_charge": -0.03}, "F": {"neighbours_Å": "1 Mo at 2.19, 3 Mo at 2.34", "off_its_site_Å": 1.03, "Bader_charge": -0.8}}}, {"distance_Å": 3.44, "binding_energy_eV": {"r²SCAN": -0.052, "PBEsol": -0.043, "RPBE": -0.049}, "of_which_the_corrections_eV": {"for_images": 0.0, "to_the_densest_mesh": -0.004}, "r²SCAN": {"their_sites'_distance_Å": 2.73, "shared_neighbours": 0, "change_in_relaxation_volume_Å³": -0.1, "host's_largest_move_Å": 0.08, "W": {"neighbours_Å": "4 Mo at 2.72, 1 Mo at 2.73, 2 Mo at 2.74", "off_its_site_Å": 0.01, "Bader_charge": -0.12}, "F": {"neighbours_Å": "1 Mo at 2.18, 1 Mo at 2.32, 2 Mo at 2.34, 1 Mo at 2.35", "off_its_site_Å": 1.05, "Bader_charge": -0.79}}}, {"distance_Å": 3.8, "binding_energy_eV": {"r²SCAN": -0.01, "PBEsol": -0.005, "RPBE": -0.008}, "of_which_the_corrections_eV": {"for_images": 0.0, "to_the_densest_mesh": -0.004}, "r²SCAN": {"their_sites'_distance_Å": 4.46, "shared_neighbours": 2, "change_in_relaxation_volume_Å³": 0.0, "host's_largest_move_Å": 0.08, "W": {"neighbours_Å": "2 Mo at 2.73, 4 Mo at 2.74, 2 Mo at 2.75", "off_its_site_Å": 0.01, "Bader_charge": -0.16}, "F": {"neighbours_Å": "1 Mo at 2.18, 2 Mo at 2.33, 2 Mo at 2.35", "off_its_site_Å": 1.05, "Bader_charge": -0.79}}}, {"distance_Å": 4.17, "binding_energy_eV": {"r²SCAN": 0.008, "PBEsol": 0.008, "RPBE": 0.006}, "of_which_the_corrections_eV": {"for_images": 0.0, "to_the_densest_mesh": -0.004}, "r²SCAN": {"their_sites'_distance_Å": 3.15, "shared_neighbours": 0, "change_in_relaxation_volume_Å³": 0.0, "host's_largest_move_Å": 0.08, "W": {"neighbours_Å": "4 Mo at 2.72, 4 Mo at 2.75", "off_its_site_Å": 0.04, "Bader_charge": -0.24}, "F": {"neighbours_Å": "1 Mo at 2.18, 4 Mo at 2.34", "off_its_site_Å": 1.05, "Bader_charge": -0.79}}}, {"distance_Å": 4.29, "binding_energy_eV": {"r²SCAN": 0.0, "PBEsol": 0.003, "RPBE": 0.001}, "of_which_the_corrections_eV": {"for_images": 0.0, "to_the_densest_mesh": -0.005}, "r²SCAN": {"their_sites'_distance_Å": 5.23, "shared_neighbours": 1, "change_in_relaxation_volume_Å³": 0.0, "host's_largest_move_Å": 0.08, "W": {"neighbours_Å": "1 Mo at 2.68, 1 Mo at 2.73, 4 Mo at 2.74, 2 Mo at 2.75", "off_its_site_Å": 0.01, "Bader_charge": -0.15}, "F": {"neighbours_Å": "1 Mo at 2.18, 1 Mo at 2.33, 2 Mo at 2.34, 1 Mo at 2.35", "off_its_site_Å": 1.05, "Bader_charge": -0.79}}}, {"distance_Å": 4.58, "binding_energy_eV": {"r²SCAN": 0.007, "PBEsol": 0.008, "RPBE": 0.007}, "of_which_the_corrections_eV": {"for_images": 0.0, "to_the_densest_mesh": -0.004}, "r²SCAN": {"their_sites'_distance_Å": 4.46, "shared_neighbours": 1, "change_in_relaxation_volume_Å³": 0.0, "host's_largest_move_Å": 0.08, "W": {"neighbours_Å": "1 Mo at 2.67, 2 Mo at 2.73, 5 Mo at 2.74", "off_its_site_Å": 0.01, "Bader_charge": -0.15}, "F": {"neighbours_Å": "1 Mo at 2.19, 1 Mo at 2.33, 3 Mo at 2.34", "off_its_site_Å": 1.05, "Bader_charge": -0.79}}}], "greatest_binding_energy_of_these_eV": {"r²SCAN": 0.008, "PBEsol": 0.008, "RPBE": 0.007}, "the_methods'_agreement": {"the_closest_form": "repels in r²SCAN, PBEsol and RPBE", "each_method's_lowest_form": "is within 0.02 eV of no binding in r²SCAN, PBEsol and RPBE", "methods_that_prefer_another_form_than_r²SCAN's_by_over_0.02_eV": "none"}, "atoms_near_r²SCAN's_lowest_pair_Å": "W 0.00 0.00 0.00; F 4.17 0.00 0.00; Mo 6.35 0.00 0.00; Mo 4.66 -1.62 1.62; Mo 4.66 1.62 1.62; Mo 4.66 1.62 -1.62; Mo 4.66 -1.62 -1.62; Mo 1.55 1.58 1.58; Mo 1.55 -1.58 -1.58; Mo 1.55 -1.58 1.58; Mo 1.55 1.58 -1.58; Mo -1.62 -1.58 1.58; Mo -1.62 1.58 1.58; Mo -1.62 1.58 -1.58; Mo -1.62 -1.58 -1.58; Mo -0.04 3.15 0.00; Mo -0.04 -3.15 0.00; Mo -0.04 0.00 3.15; Mo -0.04 0.00 -3.15; Mo -3.18 0.00 0.00; Mo 3.09 3.17 0.00; Mo 3.09 -3.17 0.00; Mo 3.09 0.00 3.17; Mo 3.09 0.00 -3.17", "doubts": ["Some of these results are doubtful; see the notes after them."], "notes_on_the_results": {"doubts": ["Alone, F is in effect an interstitial bound to a vacancy, so part of a binding may be to the vacancy."]}, "run_times": ["a reference's energy against its size, by r²SCAN in VASP (1 atoms): 62 s on 32 vCPUs (AMD EPYC).", "a reference's energy against its size, by PBEsol in VASP (1 atoms): 46 s on 32 vCPUs (AMD EPYC).", "a reference's energy against its size, by RPBE in VASP (1 atoms): 48 s on 32 vCPUs (AMD EPYC).", "a relaxation by r²SCAN at the quick settings, in VASP, 12 runs (108 to 109 atoms): 2,053 to 9,136 s each on 32 vCPUs (AMD EPYC, Intel Xeon).", "the strained host, for its stiffness, by r²SCAN in VASP, 6 runs (1 atoms): 311 to 1,766 s each on 32 vCPUs (AMD EPYC).", "tests of the perfect cell for a distortion and a moment, by r²SCAN in VASP (108 atoms): 12,443 s on 32 vCPUs (AMD EPYC).", "a single point by r²SCAN at the final settings, and on a denser mesh with its density held, in VASP, 10 runs (108 to 109 atoms): 3,736 to 20,393 s each on 32 vCPUs (AMD EPYC, Intel Xeon).", "a search with the learned potential PET-MAD, 6 runs: 50 to 120 s each on 8 vCPUs (AMD EPYC, Intel Xeon).", "a single point by PBEsol at the final settings, in VASP, 9 runs (108 atoms): 766 to 2,476 s each on 32 vCPUs (AMD EPYC, Intel Xeon).", "a single point by RPBE at the final settings, in VASP, 9 runs (108 atoms): 818 to 3,840 s each on 32 vCPUs (AMD EPYC, Intel Xeon)."]}